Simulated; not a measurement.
{"formula": "Na2C6O4Br2·4H2O", "space_group": "P-1", "property": "Seebeck coefficient against doping and temperature", "of": {"carriers": "electrons"}, "method": {"name": "Boltzmann equation at a constant relaxation time, on HSE06's bands with spin–orbit coupling, as our own script fitted them to its levels and r²SCAN's", "program": "The DFT code and BoltzTraP2 26.3.1", "known_error": "In our only tests with gaps over 1 eV in r²SCAN, on three oxides and TiCoSb, whose gaps reach 2.2 eV, it fell short of all 14 measured coefficients, typically by a third. Our checks add no k-points between the lines that a note describes, so a value can occasionally be off by several times what they show, above all where many bands cross near an edge, as in a supercell."}, "notes": ["Each mass is that of one parabolic band with as many electrons and the same conductivity or Seebeck coefficient.", "While one sign of carrier conducts, the coefficient depends on how the relaxation time changes with energy, and not on its length. The second set of values has scattering in proportion to the density of states, which in doped crystals missed measurements by more, nearly always falling short, and sometimes had the wrong sign.", "The highest power factor is sought among the dopings of 10¹⁷ to 10²¹ per cm³ that give the coefficient the carriers' own sign, and leave the Fermi level within 0.5 eV of the gap.", "Doping only moves the Fermi level in the static crystal's bands, which is crude at 10²¹ per cm³. Phonon drag and polarons are left out, and whether the crystal can be so doped or so heated isn't calculated.", "The remaining notes are on the crystal's structure and ground state.", "The gap in r²SCAN+rVV10 is typically 20 to 30% too narrow, by our tests."], "caution": "Some of these results are doubtful; see the notes after them.", "structure": {"cell": {"a": 7.809, "b": 8.636, "c": 9.81, "alpha": 108.17, "beta": 111.77, "gamma": 93.84}, "sites": [["Na", "2i", 0.1468, 0.1491, 0.0014], ["Na", "2i", 0.3005, 0.0356, 0.6904], ["H", "2i", 0.0422, 0.8561, 0.3189], ["H", "2i", 0.0729, 0.0393, 0.342], ["H", "2i", 0.1769, 0.81, 0.905], ["H", "2i", 0.243, 0.8773, 0.0896], ["H", "2i", 0.3545, 0.8911, 0.3513], ["H", "2i", 0.3577, 0.0578, 0.3207], ["H", "2i", 0.4766, 0.289, 0.9861], ["H", "2i", 0.466, 0.8295, 0.9275], ["C", "2i", 0.2564, 0.518, 0.3601], ["C", "2i", 0.2488, 0.6587, 0.4747], ["C", "2i", 0.2667, 0.3627, 0.3753], ["C", "2i", 0.258, 0.3434, 0.524], ["C", "2i", 0.2539, 0.4859, 0.6399], ["C", "2i", 0.2557, 0.6434, 0.6292], ["O", "2i", 0.0193, 0.0649, 0.7242], ["O", "2i", 0.1446, 0.8729, 0.9897], ["O", "2i", 0.2378, 0.7984, 0.4634], ["O", "2i", 0.2789, 0.2364, 0.2771], ["O", "2i", 0.2537, 0.2012, 0.5295], ["O", "2i", 0.2594, 0.7746, 0.7331], ["O", "2i", 0.3945, 0.9497, 0.2946], ["O", "2i", 0.4365, 0.1768, 0.9782], ["Br", "2i", 0.2467, 0.5386, 0.1706], ["Br", "2i", 0.2425, 0.46, 0.8218]], "relaxed_in": "r²SCAN+rVV10", "starting_structure": "a measured one from the Crystallography Open Database"}, "values": {"net_doping_per_cm3": [1e+18, 1e+19, 1e+20, 1e+21], "seebeck_coefficient_microvolt_per_K": {"300 K": [-700, -501, -302, -96], "600 K": [-732, -534, -334, -127], "900 K": [-744, -546, -346, -137]}, "seebeck_coefficient_with_scattering_by_density_of_states_microvolt_per_K": {"300 K": [-682, -483, -284, -81], "600 K": [-721, -523, -324, -116], "900 K": [-736, -538, -339, -130]}, "seebeck_coefficient_by_axis_microvolt_per_K": {"best conducting": {"300 K": [-694, -496, -297, -87], "600 K": [-726, -527, -328, -119], "900 K": [-739, -540, -341, -131]}, "second": {"300 K": [-714, -516, -317, -116], "600 K": [-746, -547, -348, -141], "900 K": [-754, -556, -356, -148]}, "third": {"300 K": [null, null, null, null], "600 K": [null, null, null, null], "900 K": [null, null, null, -154]}}, "conductivity_over_relaxation_time_1e18_per_ohm_m_s": {"300 K": [0.0021, 0.021, 0.2, 1.5], "600 K": [0.0011, 0.011, 0.1, 0.84], "900 K": [0.0007, 0.0069, 0.068, 0.56]}, "conductivity_over_relaxation_time_by_axis_1e18_per_ohm_m_s": {"best conducting": {"300 K": [0.0044, 0.044, 0.42, 3.1], "600 K": [0.0021, 0.021, 0.21, 1.6], "900 K": [0.0014, 0.014, 0.13, 1.1]}, "second": {"300 K": [0.0018, 0.018, 0.17, 1.4], "600 K": [0.001, 0.01, 0.1, 0.85], "900 K": [0.00071, 0.007, 0.069, 0.59]}, "third": {"300 K": [null, null, null, null], "600 K": [null, null, null, null], "900 K": [null, null, null, 0.022]}}, "fermi_level_above_the_conduction_band_bottom_eV": {"300 K": [-0.17, -0.11, -0.05, 0.02], "600 K": [-0.39, -0.27, -0.15, -0.02], "900 K": [-0.61, -0.43, -0.25, -0.06]}, "conductivity_mass_in_electron_masses": {"300 K": [14, 14, 14, 19], "600 K": [26, 26, 27, 34], "900 K": [41, 41, 41, 50]}, "seebeck_mass_in_electron_masses": {"300 K": [4.9, 4.9, 4.8, 3.4], "600 K": [3.2, 3.2, 3.1, 2.4], "900 K": [2.3, 2.3, 2.3, 1.8]}, "highest_power_factor_over_relaxation_time_1e10_W_per_m_K2_s": {"300 K": 2.4, "600 K": 1.8, "900 K": 1.3}, "doping_at_that_power_factor_per_cm3": {"300 K": 3e+20, "600 K": 4e+20, "900 K": 5e+20}, "seebeck_coefficient_at_that_power_factor_microvolt_per_K": {"300 K": -194, "600 K": -202, "900 K": -206}, "gap_of_these_bands_eV": 2.34}, "ground_state": {"method": "r²SCAN+rVV10", "program": "dft", "energy_above_hull_meV_per_atom": 187, "magnetic_order": "none"}, "notes_on_the_results": {"notes": ["The electrons are so heavy that they may hop rather than move in bands, which the calculation assumes.", "The bands are r²SCAN's, corrected by a fit to HSE06's own levels at 36 k-points. Near the edges the fit misses a point that is left out of it by about 2 meV, on average.", "The bands have a gap of 2.34 eV, against a gap of 1.59 eV in r²SCAN with spin–orbit coupling.", "Within 0.3 eV of their bottom, the conduction bands have minima at the zone-boundary point k = (0.5, −0.5, 0) (one valley) and at the zone-boundary point k = (0, 0.5, −0.5) (one valley, 0.09 eV higher). Here k is in the reciprocal axes of the conventional cell. Valleys with a barrier of under 15 meV between them count as one. Where two bands cross, the interpolation can make the crossing look like a valley.", "The sums count the calculated bands' states within 1.2 eV of the band edges, with BoltzTraP2's limit on the Fermi function's argument (fd._FD_XMAX) set to 60. For the second set, our script finds the mean squared velocity at each energy in bins of 0.005 meV, on up to eight randomly shifted k-meshes.", "BoltzTraP2 interpolated the bands from 1,828 k-points that symmetry leaves distinct, and misses further points near the edges by about 2 meV. The crystal's lattice planes lie up to 8.5 Å apart, so each k-point near a band edge was put on a line of 16 across the zone, at right angles to those planes. As a check, the sums were repeated with lines of half as many, and with a Fourier series that is smoother from one line to the next, each time with other random shifts. That changes the given tables of Seebeck coefficients and conductivities by 1% or less, with a coefficient's size taken as at least 86 μV/K and at most 500. The values along an axis are null wherever it conducts under 2% as well as the best, since the fit's errors of a few meV can exceed the bands' own dispersion along it.", "The values without an axis are for grains of all orientations side by side. In so low a symmetry the axes are the conductivity's principal ones, which are found anew at each doping and temperature. It can conduct under 5% as well along the third as it does at best, so the coefficient there is of little use.", "The remaining notes are on the crystal's structure and ground state.", "Its volume ends 6% smaller than in the measured structure from which it began. The calculation leaves out thermal and zero-point expansion."]}, "run_times": {"this_property": ["r²SCAN single point, 2 runs (52 atoms): 14 s (3×3×3 k-mesh) and 21 s (80 k-points) on 16 vCPUs (AMD EPYC).", "r²SCAN single point with band energies, 3 runs (52 atoms, 3×3×3 k-mesh): from 15 s (bands at 30 k-points) to 29 s (bands at 78 k-points) on 16 vCPUs (AMD EPYC), summing to 71 s.", "r²SCAN+SOC single point with band energies, 8 runs (52 atoms, 3×3×3 k-mesh): from 24 s (bands at 6 k-points) to 2.6 min (bands at 69 k-points) on 16 vCPUs, summing to 10 min.", "Gaussian-process model of a hybrid's correction to the bands, 3 runs: 1 to 2 s each on 4 vCPUs (AMD EPYC), summing to 5 s.", "HSE06+SOC single point with band energies, 5 runs (52 atoms, 8 k-points, bands at 6 k-points, light settings): 2.3 to 3.3 min each on 32 vCPUs (Intel Xeon), summing to 14 min.", "r²SCAN+SOC single point with band energies, 22 runs (52 atoms, 3×3×3 k-mesh, bands at 70 k-points): 89 s to 3.3 min each on 16 vCPUs (Intel Xeon), summing to 43 min.", "BoltzTraP2, band interpolation and Boltzmann transport, 3 runs (52 atoms, 6 bands): from 13 s (916 irreducible k-points) to 22 s (1,828 irreducible k-points) on 4 vCPUs (AMD EPYC), summing to 57 s.", "BoltzTraP2, band interpolation and search for valleys (52 atoms, 6 bands, 294 irreducible k-points): 4 s on 4 vCPUs (AMD EPYC).", "Together these used 22 vCPU-hours."]}}